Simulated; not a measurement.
{"formula": "Rb2CaCu2Cl6", "space_group": "C2/m", "property": "relaxed structure and formation energy", "method": {"name": "r²SCAN+rVV10", "program": "dft"}, "notes": ["A learned potential took the relaxation's first steps, and DFT finished it. No distortion of lower symmetry was looked for, except any that an order of spins or orbitals brings, so the crystal may be unstable against one.", "The hull is built from a list of measured and predicted phases of these elements, in the same method. Most of those were relaxed by a learned potential and then loosely by DFT, which in a few left the potential's cell as it was.", "In our tests the cohesive energies of 22 transition metals missed by 0.4 eV per atom on average, and a compound carries its elements' errors in proportion.", "A label such as Cl1 counts that element's sites, in the structure's order.", "The formation energy is relative to bcc Rb, fcc Ca, fcc Cu and Cl₂ molecules.", "Our list of phases has no other structure of this formula, so none was compared.", "r²SCAN binds monovalent Cu in halides too weakly against divalent Cu and the metal, by 0.3 to 0.5 eV for each Cu atom in our tests against measurement. So it makes the real CuCl, CuBr and CuI unstable, and halides with less Cu too stable.", "r²SCAN+rVV10 puts Cu's and Ag's filled d levels too high, so such a compound's gap is typically 1 to 2 eV too narrow, and can close."], "values": {"formation_energy_eV_per_atom": -1.816, "energy_above_hull_meV_per_atom": 46, "cohesive_energy_eV_per_atom": 3.64, "band_gap_eV": 2.8, "gap_is_direct": false, "least_direct_gap_eV": 2.85, "density_g_per_cm3": 3.08, "volume_Å3_per_atom": 27.0, "magnetic_order": "none", "dimensions_of_bonding": 3, "is_polar": false, "nearest_neighbours_Å": {"Cu–Cl": 2.22, "Ca–Cl": 2.7, "Rb–Cl": 3.28}, "neighbours": {"Rb": "9 Cl at 3.28 to 3.94 Å and 1 Cu at 3.77 Å [1 more Cl at 4.20 Å]", "Ca": "6 Cl at 2.70 Å [CaCl₆ octahedron, angles 84 to 96°]", "Cu": "3 Cl (1 at 2.22 and 2 at 2.23 Å) and 1 Cu at 2.61 Å [CuCl₃, with angles of 112 and 121°]", "Cl1": "1 Cu at 2.22 Å, 1 Ca at 2.70 Å and 3 Rb (1 at 3.30 and 2 at 3.75 Å)", "Cl2": "1 Cu at 2.23 Å, 1 Ca at 2.70 Å and 3 Rb (1 at 3.28, 1 at 3.40 and 1 at 3.94 Å)"}, "lowest_mixture_of_other_formulas": [{"formula": "RbCaCl3", "space_group": "Pnma", "share_of_atoms": 0.455, "formation_energy_eV_per_atom": -2.646, "structure_is_from": "Alexandria"}, {"formula": "RbCuCl3", "space_group": "I4/mcm", "share_of_atoms": 0.455, "formation_energy_eV_per_atom": -1.451, "structure_is_from": "the Materials Project"}, {"formula": "Cu", "share_of_atoms": 0.091}], "energy_above_that_mixture_meV_per_atom": 46}, "structure": {"cell": {"a": 12.698, "b": 7.311, "c": 7.489, "beta": 121.3}, "sites": [["Rb", "4i", 0.2326, 0, 0.7115], ["Ca", "2a", 0, 0, 0], ["Cu", "4i", 0.4478, 0, 0.2968], ["Cl", "4i", 0.2458, 0, 0.1628], ["Cl", "8j", 0.0465, 0.247, 0.3007]], "relaxed_in": "r²SCAN+rVV10", "before_relaxation": {"source": "a calculated one from the Alexandria database", "space_group": "C2/m", "cell": {"a": 12.874, "b": 7.4, "c": 7.792, "beta": 121.03}, "sites": [["Rb", "4i", 0.2264, 0, 0.7033], ["Ca", "2a", 0, 0, 0], ["Cu", "4i", 0.4463, 0, 0.2836], ["Cl", "4i", 0.2449, 0, 0.1492], ["Cl", "8j", 0.047, 0.2472, 0.2945]]}}, "notes_on_the_results": {"notes": ["Through its 6 Cl, Ca shares corners with 6 Cu. Through its 3 Cl, Cu shares corners with 3 Ca. That count leaves out Rb.", "No moments survive from a start with parallel spins.", "The band gap is indirect, from the zone-boundary point k = (0, 0, 0.5) to Γ. The least direct gap lies at Γ. Here k is in the reciprocal axes of the conventional cell."], "on_the_method": {"known_error": "On compounds with a large volume per atom in our tests, it missed measured formation enthalpies by 0.06 eV per atom and volumes by 1.7% on average. Its competing phases and elements may have used any of our builds. Put on one zero, their energies agreed within 0.13 meV per atom in nine of ten, but about one magnetic run in fifty ended in another state."}}, "run_times": {"relaxation_and_ground_state": ["The learned potential PET-MAD, first guess at the structure, which DFT may not use (11 atoms): 11 s on 4 vCPUs (AMD EPYC).", "r²SCAN+rVV10 single point (11 atoms, 3×3×3 k-mesh, spin-polarised): 14 s on 4 vCPUs (Intel Xeon).", "r²SCAN+rVV10 single point (11 atoms, 5×5×5 k-mesh): 4 s on 16 vCPUs (AMD EPYC).", "r²SCAN+rVV10 relaxation (11 atoms, 3×3×3 k-mesh, 5 steps): 4 s on 16 vCPUs (AMD EPYC).", "r²SCAN+rVV10 single point with band energies (11 atoms, 36 k-points, bands at 85 k-points): 5 s on 16 vCPUs (AMD EPYC).", "r²SCAN+rVV10 single point with band energies (11 atoms, 36 k-points, bands at 21 k-points): 16 s on 4 vCPUs (Intel Xeon).", "Together these used 6.2 vCPU-minutes."]}}